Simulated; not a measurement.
{"formula": "RbNpCl2F6", "space_group": "Immm", "property": "a calculation that gave no result", "of": {"calculation": "an absorption spectrum", "settings": {"gap": "HSE06", "wavelength": 589, "thickness": 500}}, "method": {"name": "an absorption spectrum, for the crystal as relaxed in r²SCAN+rVV10", "program": "dft"}, "notes": ["The remaining notes are on the crystal's structure and ground state.", "A partly filled 5f shell has several states in r²SCAN, and a calculation can end in one that is up to 0.1 eV per atom above the lowest, with another gap and another ranking of the magnetic orders.", "The ground state's moments on neptunium are the spins alone, without the orbital moments that spin–orbit coupling brings. The real moments on neptunium, and their order, may be quite different, or they may vanish.", "With moments on an open 5f shell, the gap in r²SCAN+rVV10 was typically one to two thirds of HSE06's in our tests, both without spin–orbit coupling, which may narrow them.", "r²SCAN+rVV10 can choose the wrong magnetic order, or give one to a crystal that really has none."], "caution": "The crystal's structure or ground state is in some doubt; see the notes after the results.", "structure": {"cell": {"a": 6.371, "b": 7.842, "c": 9.573}, "sites": [["Rb", "2a", 0, 0, 0], ["Np", "2c", 0.5, 0.5, 0], ["Cl", "4j", 0.5, 0, 0.1044], ["F", "4i", 0, 0, 0.2816], ["F", "8n", 0.2633, 0.3215, 0]], "relaxed_in": "r²SCAN+rVV10", "starting_structure": "a calculated one from the Alexandria database"}, "ground_state": {"method": "r²SCAN+rVV10", "program": "dft", "energy_above_hull_meV_per_atom": 77, "magnetic_order": "ferromagnetic", "kind_of_order_is_decided_in_this_method": false}, "notes_on_the_results": {"notes": ["The electrons settled in another state when the spectrum was calculated.", "The remaining notes are on the crystal's structure and ground state.", "The crystal's relaxation began in space group Pmmn with 20 atoms in the primitive cell, and ended within 0.03 Å of the higher symmetry of space group Immm.", "The crystal's strongest bonds, judged by their lengths, formed layers before its relaxation, and now form a three-dimensional network.", "The magnetic order is undecided, since the lowest states are too close to rank with confidence."]}, "run_times": {"this_calculation": ["r²SCAN+rVV10 single point with independent-particle optics (10 atoms, 160 k-points, 57 empty bands, k·p interpolation between the k-points, spin-polarised): 4.3 min on 16 vCPUs (Intel Xeon)."]}}